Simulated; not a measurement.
{"formula": "AmPt6B2", "space_group": "P6/mmm", "property": "magnetic ground state among collinear orders", "method": {"name": "r²SCAN", "program": "dft", "known_error": "On compounds of Ce, Yb and the actinides in our tests, it told rightly whether a magnet has a net moment or is an antiferromagnet in 29 of 41, and gave moments to 30 of 43 that have no magnetic order."}, "notes": ["The moments are spins alone, and a site's is that within a sphere whose radius is about 0.4 of its atom's shortest bond.", "The values with spin–orbit coupling rest on a further run, with no atom moved and the spins started along c. All the others leave it out.", "Nearly all the compounds of Am from which the hull is built are copies of like elements' compounds, so a missing competing phase is likelier than usual.", "A partly filled 5f shell has several states in r²SCAN, and a calculation can end in one that is up to 0.1 eV per atom above the lowest, with another gap and another ranking of the magnetic orders. In our tests, r²SCAN's volumes for metals with moments on americium ran from 4 to 15% too large. In our tests against measurement, r²SCAN bound trivalent americium too weakly, by about 0.8 eV for each Am atom, and tetravalent by 0.4. So it can make americium divalent where it really isn't.", "The moments on americium are the spins alone, without the orbital moment. In trivalent americium, the usual kind, the orbital moment cancels the spin, so americium may really have no moment.", "DFT can miss strong correlation in the 5f bands of americium, so the real states at the Fermi level may be quite different.", "r²SCAN can give a metal moments that are too large, or that the real one lacks, and can choose the wrong order."], "caution": "Some of these results are doubtful; see the notes after them.", "structure": {"cell": {"a": 5.596, "c": 5.52}, "sites": [["Am", "1a", 0, 0, 0], ["Pt", "6i", 0.5, 0, 0.2464], ["B", "2d", "1/3", "2/3", 0.5]], "relaxed_in": "r²SCAN", "starting_structure": "a guess, made by putting other elements into another crystal's structure, with its cell estimated from like compounds, by learned potentials and a fit to DFT's volumes"}, "values": {"magnetic_order": "antiferromagnetic", "kind_of_order_is_decided_in_this_method": true, "net_moment_μB_per_formula_unit": 0.0, "site_moments_μB": {"Am": [6.19, -6.19]}, "with_spin_orbit": {"sizes_of_spin_moments_μB": {"Am": 5.94}}, "without_it_on_the_same_k_points": {"sizes_of_spin_moments_μB": {"Am": 6.21}}, "list_of_orders": [{"order": "the ground state's order (spins opposed in none of the Am–Am pairs at 5.52 Å and 2/3 at 5.59 Å)", "energy_meV_per_magnetic_atom": -14.5}, {"order": "spins opposed in all of the Am–Am pairs at 5.52 Å and 2/3 at 5.59 Å", "energy_meV_per_magnetic_atom": -7.8}, {"order": "parallel spins", "energy_meV_per_magnetic_atom": 0}, {"order": "spins opposed in all of the Am–Am pairs at 5.52 Å and none at 5.59 Å", "energy_meV_per_magnetic_atom": 5.1}]}, "ground_state": {"method": "r²SCAN", "program": "dft", "energy_above_hull_meV_per_atom": 0}, "notes_on_the_results": {"notes": ["By their coarse meshes of k-points, the list's energies can be several meV off.", "Spins are parallel out to 5.52 Å, and opposed in 2/3 of the Am–Am pairs at 5.60 Å and in 2/3 at 7.86 Å. The spins form alternating (100) layers, 4.8 Å apart.", "This is the lowest state found from four collinear starts. The list's distances and energies, per Am, are from rougher runs with fewer k-points, on the structure relaxed from parallel spins. With the two compared states relaxed and with the full k-points, this state lies 13.7 meV per Am below parallel spins."]}}